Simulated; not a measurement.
{"formula": "Ba2CaWN4", "space_group": "Fddd", "property": "relaxed structure and formation energy", "method": {"name": "r²SCAN", "program": "dft", "known_error": "On compounds other than oxides and halides in our tests, it missed measured formation enthalpies by 0.06 eV per atom and volumes by 1.6% on average. Its competing phases and elements may have used any of our builds. Put on one zero, their energies agreed within 0.13 meV per atom in nine of ten, but about one magnetic run in fifty ended in another state."}, "notes": ["A learned potential took the relaxation's first steps, and DFT finished it. No distortion of lower symmetry was looked for, except any that an order of spins or orbitals brings, so the crystal may be unstable against one.", "The values with spin–orbit coupling rest on a further run, with no atom moved. All the others leave it out.", "The hull is built from a list of measured and predicted phases of these elements, in the same method. Most of those were relaxed by a learned potential and then loosely by DFT, which in a few left the potential's cell as it was.", "In our tests the cohesive energies of 22 transition metals missed by 0.4 eV per atom on average, and a compound carries its elements' errors in proportion.", "A label such as Ba1 counts that element's sites, in the structure's order.", "The formation energy is relative to bcc Ba, fcc Ca, bcc W and N₂ molecules.", "A real form can lie above another if it is made at high pressure or temperature. DFT can also misrank two forms, as r²SCAN puts rutile above anatase, and hcp Co above bcc.", "The gap in r²SCAN is typically 20 to 30% too narrow, by our tests."], "structure": {"origin_choice": 2, "cell": {"a": 10.842, "b": 11.998, "c": 17.967}, "sites": [["Ba", "16e", 0.3049, 0.125, 0.125], ["Ba", "16g", 0.125, 0.125, 0.5133], ["Ca", "16g", 0.125, 0.125, 0.2859], ["W", "16f", 0.125, 0.3825, 0.125], ["N", "32h", 0.0147, 0.0261, 0.3828], ["N", "32h", 0.1163, 0.2919, 0.2093]], "relaxed_in": "r²SCAN", "before_relaxation": {"source": "a measured one from the Crystallography Open Database", "space_group": "Fddd", "origin_choice": 2, "cell": {"a": 10.873, "b": 11.993, "c": 17.937}, "sites": [["Ba", "16e", 0.3048, 0.125, 0.125], ["Ba", "16g", 0.125, 0.125, 0.5138], ["Ca", "16g", 0.125, 0.125, 0.2857], ["W", "16f", 0.125, 0.3826, 0.125], ["N", "32h", 0.0145, 0.0257, 0.3833], ["N", "32h", 0.1154, 0.292, 0.2102]]}}, "values": {"formation_energy_eV_per_atom": -1.2, "energy_above_hull_meV_per_atom": 12, "cohesive_energy_eV_per_atom": 5.36, "band_gap_eV": 2.29, "gap_is_direct": true, "least_direct_gap_eV": 2.29, "density_g_per_cm3": 6.3, "volume_Å3_per_atom": 18.26, "magnetic_order": "none", "formation_energy_with_spin_orbit_eV_per_atom": -1.194, "band_gap_with_spin_orbit_eV": 2.29, "least_direct_gap_with_spin_orbit_eV": 2.29, "dimensions_of_bonding": 3, "is_polar": false, "nearest_neighbours_Å": {"W–N": 1.87, "Ca–N": 2.42, "Ba–N": 2.67}, "neighbours": {"Ba1": "8 N (2 at 2.67 and 6 at 3.12 to 3.24 Å, the nearest two 86° apart)", "Ba2": "8 N at 2.89 to 3.19 Å", "Ca": "6 N (2 at 2.42, 2 at 2.43 and 2 at 2.80 Å)", "W": "4 N at 1.87 Å [WN₄ tetrahedron]", "N1": "1 W at 1.87 Å, 1 Ca at 2.42 Å and 4 Ba at 2.67 to 3.19 Å", "N2": "1 W at 1.87 Å, 2 Ca at 2.43 and 2.80 Å and 4 Ba at 3.12 to 3.24 Å"}, "shortest_distances_of_other_pairs_Å": {"Ca–W": 3.15, "Ba–Ca": 3.48, "Ba–W": 3.53, "Ba–Ba": 3.9}, "lowest_mixture_of_other_formulas": [{"formula": "Ba3WN4", "space_group": "Pbca", "share_of_atoms": 0.5, "formation_energy_eV_per_atom": -1.139, "structure_is_from": "the Materials Project"}, {"formula": "BaCa2WN4", "space_group": "Pbca", "share_of_atoms": 0.5, "formation_energy_eV_per_atom": -1.249, "structure_is_from": "the Materials Project"}], "energy_above_that_mixture_meV_per_atom": -6}, "measured": ["Measured at an unlisted temperature: a = 10.873 Å, b = 11.993 Å and c = 17.937 Å (Höhn and Kniep, Zeitschrift für Kristallographie - New Crystal Structures 215, 331, 2000; COD 8101305). The relaxed volume is 0.1% smaller. In the measured cell, the relaxed fractional coordinates put every atom within 0.02 Å of its measured place.", "Measured: volume 18.27 Å³/atom (293 K, diffraction)."], "notes_on_the_results": {"notes": ["Through its 8 N, Ba1 shares faces with 3 Ba and 4 Ca, edges with 4 Ba and 2 W, and corners with 6 Ba, 2 Ca and 4 W. Through its 8 N, Ba2 shares faces with 3 Ba, edges with 4 Ba, 3 Ca and 4 W, and corners with 6 Ba and 4 Ca. Through its 6 N, Ca shares faces with 4 Ba, edges with 3 Ba, 2 Ca and 2 W, and corners with 6 Ba and 2 W. Through its 4 N, W shares edges with 6 Ba and 2 Ca, and corners with 4 Ba and 2 Ca.", "The crystal lies 12 meV per atom above another structure of this formula, one built by analogy with a form of Ba₂CaMoN₄, in space group Pbca. That structure has a formation energy of −1.212 eV per atom and 19.4 Å³ per atom, and is listed with 64 atoms in its primitive cell. On its own mesh of k-points, that structure's gap is 2.8 eV in r²SCAN.", "The relaxed crystal is itself among the listed phases, one from the Materials Project, and the Materials Project or the COD lists a sample in its space group.", "No moments survive from a start with parallel spins.", "The band gap is direct, at a point near k = (0.8, 0, 0). Here k is in the reciprocal axes of the conventional cell."]}, "run_times": {"relaxation_and_ground_state": ["The learned potential PET-MAD, first guess at the structure, which DFT may not use (32 atoms): 13 s on 4 vCPUs (AMD EPYC).", "r²SCAN single point, 2 runs (32 atoms): 10 s (75 k-points) and 11 s (3×3×3 k-mesh, spin-polarised) on 16 vCPUs (AMD EPYC).", "r²SCAN single point (32 atoms, 16 k-points): 18 s on 4 vCPUs (AMD EPYC).", "r²SCAN relaxation (32 atoms, 3×3×3 k-mesh, 5 steps): 13 s on 16 vCPUs (AMD EPYC).", "r²SCAN single point with band energies, 2 runs (32 atoms, 3×3×3 k-mesh): 13 s (bands at 18 k-points) and 15 s (bands at 34 k-points) on 16 vCPUs (AMD EPYC).", "r²SCAN+SOC single point with band energies (32 atoms, 16 k-points, bands at 9 k-points): 27 s on 16 vCPUs (AMD EPYC).", "Together these used 26 vCPU-minutes."]}}